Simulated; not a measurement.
{"material": "amorphous SiO₂/largely crystalline HfO₂ with an oxide layer of 50% Ca and 50% Sm", "family": "dipole layers between amorphous silica and largely crystalline hafnia", "design": {"dopant": "Sm", "codopant": "Ca", "share": 50}, "added_cations_1e14_per_cm2": {"Ca": 3.63, "Sm": 3.63}, "method": "Learned potentials made this structure. NEP89 quenched the two films, and PET-MAD relaxed them, and then, with every mass set to 25 u, melted the middle of the stack at 5000 K, held it at 3200 K for 4.5 ps, cooled it to 1400 K in 9 ps and then to 100 K, and relaxed it. r²SCAN in our DFT code at 500 eV (PAW, Γ point, dipole correction) then relaxed it for up to 12 steps, towards 0.12 eV/Å. Atoms tagged 0 stayed where the potentials put them, and those tagged 2 moved as one body. The undoped stacks' and crystalline oxides' values were calculated beforehand in our DFT code, with the same PAW files. A threshold shift is the vacuum step of a blank, which is the same stack with a layer of HfO₂, less this stack's. The learned potential is poor for open 4f shells, so it melted Y in place of Sm, and only the DFT relaxation tells the two apart. There Sm is trivalent, with its 4f electrons held in the core, so their levels are left out of the gap.", "check_against_measurements": "This method missed its check: for six elements, differences between mean shifts were 0.32 V off, where 0.25 was allowed and predicting no change gives 0.44. That supports a large change's direction, and not its size. The other quantities are unchecked. No measured shift was compared for Ca. No measured shift was compared for Sm.", "limits": "There is no silicon channel, gate metal or fixed charge, and the layer was put at the interface by hand. The potentials have no explicit long-range electrostatics. PET-MAD's energies favour large dipoles more than r²SCAN's do, so it probably exaggerates differences between layers. The slab's free faces can set its gap. The melt's height is fixed by an assumed volume for each oxide, which the added thickness mostly repeats.", "note": "This is one small glass. Its step scatters from glass to glass by 0.6 to 1.2 V, depending on the layer, so only the mean of many is a prediction. A state's shares are as our DFT code divides it among the atoms, and another division would give other shares.", "caution": "Some of these results are doubtful; see the notes after them.", "zero_of_the_shifts": "The blank only adds HfO₂ to HfO₂, which should shift nothing, yet its vacuum step lies 0.26 ± 0.05 V from that of the stack with no layer, for an unknown cause. So the zero of these shifts is unsure by about that much, and those from the blank were mostly more negative than the measured ones.", "threshold_shift_of_all_cells_V": {"mean": -0.645, "standard_error": 0.078, "cells": 128, "mean_from_the_stack_with_no_layer": -0.38}, "r2SCAN": {"vacuum_step_hafnia_less_silica_eV": -1.004, "slab_gap_eV": 4.245, "highest_filled_state_shares": {"O": 0.96, "Si": 0.0, "Hf": 0.04, "Ca": 0.0, "Sm": 0.0}, "lowest_empty_state_shares": {"O": 0.41, "Si": 0.01, "Hf": 0.56, "Ca": 0.01, "Sm": 0.01}, "threshold_shift_V": -0.521, "largest_force_left_eV_per_angstrom": 0.106, "dopants": {"Ca": {"effective_coordination_number": 5.53, "oxygen_bond_angstrom": 2.343, "share_of_its_oxygens_on_Si": 0.57, "share_of_its_oxygens_on_Hf": 0.62}, "Sm": {"effective_coordination_number": 5.9, "oxygen_bond_angstrom": 2.352, "share_of_its_oxygens_on_Si": 0.7, "share_of_its_oxygens_on_Hf": 0.55}}, "Si_O_Si_bridges": 39, "oxygens_on_one_Si": 18, "O_O_bonds": 0}, "structure_from_the_learned_potentials": {"cell_angstrom": [10.5, 10.5, 28.0], "elements": "O Si Si O O O Si O O O O Si O Si Si O Si Si O O O Si Si O O O O O O O O O Si O O O Si Si O O O Si O O O O Si O Si O Si O O O O Si O O Si Si O O Si Si O O Si O Si O O O Hf O O Hf O O Hf O O O Hf Hf Hf O O Hf O O Hf O O Hf O O O Hf O O O O O O Hf Hf O O O O O O O O O O O Hf Hf O O O O O O Hf Hf O O Hf O O Hf Hf Hf O O O O Hf O Hf Hf Hf O O O Ca O O O Sm Sm O Sm Ca Ca Ca O Sm O O", "tags": "110111100111101011111011101101111001010000000011000001100111110010010000122122112221122122111222111111122111211212221221112122122211222221111221111111111111111111", "positions_angstrom": [[1.661, 2.874, 9.652], [1.692, 8.059, 9.259], [0.545, 3.571, 8.689], [2.429, 4.694, 11.81], [10.349, 4.602, 9.773], [8.281, 3.196, 11.85], [4.741, 1.9, 11.664], [4.433, 6.752, 5.102], [5.133, 9.379, 5.598], [9.44, 9.649, 10.554], [4.853, 5.469, 9.34], [9.948, 6.069, 10.341], [9.366, 0.93, 12.526], [8.955, 9.348, 6.738], [3.269, 7.603, 15.442], [5.259, 4.156, 5.158], [9.364, 9.838, 12.18], [8.512, 7.786, 15.776], [5.954, 7.897, 12.668], [5.314, 1.34, 13.063], [6.757, 5.414, 12.072], [8.358, 6.497, 7.992], [4.759, 8.385, 11.622], [5.46, 3.381, 11.623], [4.126, 9.614, 12.477], [4.256, 7.725, 7.539], [8.612, 6.547, 9.575], [9.794, 6.14, 11.932], [6.817, 6.023, 7.916], [5.03, 1.109, 10.289], [7.375, 8.955, 15.872], [8.056, 9.21, 12.824], [5.723, 10.433, 9.383], [9.848, 2.943, 7.714], [9.446, 10.3, 7.952], [0.281, 9.215, 12.708], [4.066, 5.213, 5.536], [1.936, 3.288, 11.248], [5.896, 3.523, 7.568], [5.955, 1.586, 5.643], [10.474, 4.151, 5.425], [6.244, 3.152, 6.022], [1.408, 8.662, 7.775], [2.59, 8.597, 5.535], [10.284, 9.016, 5.813], [8.441, 7.936, 7.312], [6.976, 4.017, 11.345], [9.494, 1.65, 10.012], [6.064, 0.06, 6.256], [7.864, 3.404, 5.836], [1.165, 8.214, 6.242], [2.559, 4.74, 5.088], [1.379, 4.453, 7.591], [7.32, 0.187, 9.488], [0.518, 2.787, 11.954], [1.242, 4.994, 6.04], [0.971, 6.608, 6.071], [2.554, 6.676, 9.115], [9.534, 2.206, 11.561], [8.925, 0.206, 9.438], [5.322, 9.018, 10.146], [7.104, 4.083, 9.742], [9.262, 3.897, 6.5], [3.867, 6.323, 8.329], [2.201, 9.094, 10.328], [5.434, 0.229, 7.756], [4.122, 8.143, 5.941], [0.454, 7.284, 10.006], [6.134, 4.733, 8.629], [9.126, 5.378, 7.142], [7.634, 10.082, 6.099], [3.843, 5.244, 7.135], [5.548, 2.512, 14.862], [5.581, 7.494, 21.095], [5.58, 10.217, 20.902], [0.188, 0.163, 17.741], [9.08, 7.494, 21.094], [7.332, 5.008, 22.856], [9.217, 8.086, 19.03], [5.81, 0.548, 17.604], [9.083, 10.217, 20.902], [0.33, 2.567, 22.906], [9.08, 3.715, 22.483], [9.16, 2.933, 18.891], [0.69, 9.393, 14.788], [3.83, 5.008, 22.857], [9.079, 2.243, 21.094], [2.041, 2.865, 18.674], [3.83, 7.816, 22.908], [7.33, 2.566, 22.912], [7.696, 0.326, 16.775], [6.902, 0.986, 15.057], [5.807, 3.317, 16.897], [9.082, 8.964, 22.485], [0.331, 7.816, 22.908], [0.331, 10.258, 22.859], [7.355, 7.223, 19.334], [3.648, 0.015, 17.21], [8.646, 9.8, 18.27], [2.539, 6.962, 16.851], [0.427, 6.732, 19.171], [6.632, 4.152, 14.62], [7.307, 2.134, 19.331], [0.33, 5.008, 22.857], [2.081, 3.714, 22.483], [7.053, 4.961, 16.404], [1.779, 9.408, 16.892], [7.701, 6.482, 15.169], [7.33, 10.257, 22.859], [0.278, 1.488, 19.302], [0.523, 9.166, 19.047], [9.082, 4.968, 20.899], [3.727, 1.169, 19.085], [2.081, 10.217, 20.902], [5.581, 4.968, 20.9], [5.581, 2.243, 21.096], [1.89, 1.345, 17.243], [5.581, 3.714, 22.483], [7.33, 6.379, 21.383], [4.103, 6.359, 14.829], [4.067, 1.315, 15.728], [9.207, 7.3, 17.16], [2.081, 2.242, 21.094], [4.009, 8.922, 18.476], [3.831, 2.567, 22.909], [3.83, 1.128, 21.385], [5.409, 2.314, 18.678], [7.331, 7.816, 22.91], [2.08, 4.968, 20.9], [2.081, 8.964, 22.484], [1.579, 0.551, 14.2], [3.871, 3.674, 18.738], [0.33, 6.378, 21.382], [5.582, 8.964, 22.485], [0.329, 1.128, 21.384], [2.08, 7.494, 21.092], [3.83, 10.258, 22.86], [8.577, 4.411, 17.53], [0.391, 3.949, 18.946], [2.128, 7.932, 18.648], [9.655, 7.892, 14.64], [7.33, 1.128, 21.385], [3.83, 6.379, 21.382], [5.416, 7.483, 18.794], [9.149, 1.72, 17.306], [3.811, 7.075, 11.638], [5.757, 6.214, 17.323], [1.588, 7.133, 12.164], [3.735, 6.559, 19.284], [3.098, 2.147, 11.69], [9.807, 10.228, 15.953], [5.83, 9.74, 14.021], [8.019, 6.986, 12.963], [2.053, 7.914, 14.396], [2.24, 2.371, 15.167], [3.831, 5.001, 16.868], [2.123, 0.021, 11.983], [0.213, 5.417, 17.312], [4.205, 8.953, 15.69], [4.521, 5.348, 12.898], [3.88, 3.587, 14.327], [1.888, 3.88, 16.786]]}, "structure_after_r2SCAN": {"cell_angstrom": [10.5, 10.5, 28.0], "elements": "O Si Si O O O Si O O O O Si O Si Si O Si Si O O O Si Si O O O O O O O O O Si O O O Si Si O O O Si O O O O Si O Si O Si O O O O Si O O Si Si O O Si Si O O Si O Si O O O Hf O O Hf O O Hf O O O Hf Hf Hf O O Hf O O Hf O O Hf O O O Hf O O O O O O Hf Hf O O O O O O O O O O O Hf Hf O O O O O O Hf Hf O O Hf O O Hf Hf Hf O O O O Hf O Hf Hf Hf O O O Ca O O O Sm Sm O Sm Ca Ca Ca O Sm O O", "tags": "110111100111101011111011101101111001010000000011000001100111110010010000122122112221122122111222111111122111211212221221112122122211222221111221111111111111111111", "positions_angstrom": [[1.662, 2.859, 9.638], [1.69, 8.041, 9.242], [0.545, 3.571, 8.689], [2.419, 4.678, 11.769], [10.345, 4.588, 9.758], [8.3, 3.131, 11.818], [4.747, 1.873, 11.621], [4.433, 6.752, 5.102], [5.133, 9.379, 5.598], [9.395, 9.614, 10.541], [4.855, 5.466, 9.343], [9.962, 6.054, 10.315], [9.426, 0.89, 12.516], [8.955, 9.348, 6.738], [3.285, 7.518, 15.405], [5.259, 4.156, 5.158], [9.365, 9.801, 12.168], [8.566, 7.748, 15.769], [5.911, 7.81, 12.584], [5.364, 1.336, 13.004], [6.803, 5.346, 11.991], [8.358, 6.497, 7.992], [4.744, 8.374, 11.541], [5.488, 3.331, 11.509], [4.143, 9.624, 12.379], [4.256, 7.725, 7.539], [8.611, 6.535, 9.58], [9.872, 6.069, 11.906], [6.817, 6.023, 7.916], [4.98, 1.068, 10.248], [7.44, 8.925, 15.865], [8.037, 9.22, 12.821], [5.731, 10.423, 9.363], [9.848, 2.943, 7.714], [9.446, 10.3, 7.952], [0.269, 9.137, 12.663], [4.066, 5.213, 5.536], [1.947, 3.266, 11.225], [5.896, 3.523, 7.568], [5.955, 1.586, 5.643], [10.474, 4.151, 5.425], [6.244, 3.152, 6.022], [1.408, 8.662, 7.775], [2.59, 8.597, 5.535], [10.284, 9.016, 5.813], [8.441, 7.936, 7.312], [7.011, 3.947, 11.278], [9.542, 1.62, 10.002], [6.064, 0.06, 6.256], [7.864, 3.404, 5.836], [1.165, 8.214, 6.242], [2.559, 4.74, 5.088], [1.379, 4.453, 7.591], [7.318, 0.239, 9.486], [0.54, 2.766, 11.949], [1.242, 4.994, 6.04], [0.971, 6.608, 6.071], [2.531, 6.65, 9.078], [9.567, 2.163, 11.551], [8.924, 0.196, 9.435], [5.358, 8.99, 10.084], [7.153, 4.058, 9.683], [9.262, 3.897, 6.5], [3.867, 6.323, 8.329], [2.21, 9.088, 10.282], [5.434, 0.229, 7.756], [4.122, 8.143, 5.941], [0.439, 7.28, 9.965], [6.134, 4.733, 8.629], [9.126, 5.378, 7.142], [7.634, 10.082, 6.099], [3.843, 5.244, 7.135], [5.609, 2.496, 14.814], [5.631, 7.323, 20.996], [5.63, 10.046, 20.803], [0.23, 0.098, 17.64], [9.13, 7.322, 20.995], [7.382, 4.837, 22.757], [9.272, 8.058, 18.993], [5.825, 0.466, 17.5], [9.133, 10.046, 20.803], [0.38, 2.396, 22.807], [9.13, 3.544, 22.384], [9.206, 2.855, 18.835], [0.736, 9.301, 14.755], [3.88, 4.837, 22.758], [9.128, 2.072, 20.995], [2.079, 2.776, 18.621], [3.88, 7.645, 22.81], [7.38, 2.395, 22.813], [7.766, 0.318, 16.719], [6.992, 1.0, 15.01], [5.832, 3.27, 16.851], [9.132, 8.793, 22.386], [0.381, 7.645, 22.809], [0.381, 10.088, 22.76], [7.404, 7.195, 19.262], [3.668, -0.052, 17.105], [8.716, 9.77, 18.192], [2.542, 6.898, 16.802], [0.463, 6.65, 19.113], [6.722, 4.118, 14.578], [7.362, 1.963, 19.214], [0.379, 4.838, 22.758], [2.131, 3.543, 22.384], [7.079, 4.908, 16.38], [1.78, 9.34, 16.767], [7.733, 6.448, 15.197], [7.38, 10.086, 22.76], [0.325, 1.391, 19.221], [0.583, 9.103, 18.954], [9.132, 4.797, 20.8], [3.769, 1.059, 19.011], [2.131, 10.046, 20.803], [5.631, 4.797, 20.801], [5.631, 2.072, 20.997], [1.944, 1.275, 17.165], [5.631, 3.544, 22.384], [7.38, 6.208, 21.284], [4.175, 6.296, 14.853], [4.12, 1.247, 15.627], [9.293, 7.278, 17.134], [2.131, 2.071, 20.995], [4.012, 8.855, 18.398], [3.881, 2.396, 22.81], [3.88, 0.957, 21.286], [5.45, 2.197, 18.609], [7.381, 7.645, 22.811], [2.13, 4.797, 20.801], [2.131, 8.793, 22.385], [1.651, 0.416, 14.12], [3.916, 3.555, 18.702], [0.38, 6.207, 21.283], [5.631, 8.793, 22.386], [0.379, 0.957, 21.284], [2.13, 7.323, 20.993], [3.88, 10.087, 22.761], [8.59, 4.347, 17.513], [0.424, 3.861, 18.892], [2.165, 7.853, 18.603], [9.702, 7.815, 14.621], [7.38, 0.957, 21.286], [3.88, 6.208, 21.283], [5.461, 7.458, 18.741], [9.244, 1.697, 17.209], [3.755, 7.101, 11.527], [5.804, 6.169, 17.3], [1.575, 7.075, 12.134], [3.798, 6.474, 19.194], [3.105, 2.13, 11.683], [9.837, 10.201, 15.847], [5.835, 9.712, 14.006], [8.061, 6.934, 12.944], [2.094, 7.799, 14.324], [2.232, 2.363, 15.032], [3.87, 4.962, 16.905], [2.119, -0.015, 11.927], [0.235, 5.338, 17.266], [4.2, 8.877, 15.645], [4.579, 5.373, 12.818], [3.962, 3.551, 14.247], [1.934, 3.834, 16.776]]}, "notes_on_the_results": {"known_limit": "Where our DFT code holds a lanthanide's 4f shell in the core, it uses pslibrary's PAW files with an added f projector. That projector was set by agreement with VASP, so a repeat in VASP isn't wholly independent. "}, "run_times": ["melt and quench of 2 cells with the learned potential PET-MAD, 64 runs (162 atoms): 2,143 to 5,808 s each on 4 vCPUs (AMD EPYC, Intel Xeon).", "r²SCAN relaxation in our DFT code, 128 runs (162 atoms): 126 to 911 s each on 16 vCPUs (AMD EPYC, Intel Xeon).", "HSE06 single point in our DFT code, 4 runs (162 atoms): 661 to 1,191 s each on 16 vCPUs (AMD EPYC, Intel Xeon)."]}